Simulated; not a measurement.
{"formula": "MgV2O4", "space_group": "P1", "property": "relaxed structure and formation energy", "method": {"name": "r²SCAN+U (U = 1 eV on V)", "program": "dft", "known_error": "On oxides and halides with a U in our tests, it missed measured formation enthalpies by 0.03 eV per atom and volumes by 1% on average. Its competing phases and elements may have used any of our builds. Put on one zero, their energies agreed within 0.13 meV per atom in nine of ten, but about one magnetic run in fifty ended in another state."}, "notes": ["A learned potential took the relaxation's first steps, and DFT finished it. No distortion of lower symmetry was looked for, except any that an order of spins or orbitals brings, so the crystal may be unstable against one.", "The hull is built from a list of measured and predicted phases of these elements, in the same method. Most of those were relaxed by a learned potential and then loosely by DFT, which in a few left the potential's cell as it was.", "The energies of the metals with a U, and of O₂, F₂ and Cl₂, each have a shift that is fitted to measured formation enthalpies.", "A label such as Mg1 counts that element's sites, in the structure's order.", "The formation energy is relative to hcp Mg, V's fitted energy and O₂'s fitted energy.", "In our tests on oxides, the gap in r²SCAN with a U missed measured ones by 0.5 eV on average, and was about as often too wide as too narrow.", "r²SCAN+U can choose the wrong magnetic order, or give one to a crystal that really has none.", "With a U, an order of the d orbitals can distort a crystal far more than it really does."], "caution": "Some of these results are doubtful; see the notes after them.", "values": {"formation_energy_eV_per_atom": -2.648, "energy_above_hull_meV_per_atom": 52, "band_gap_eV": 1.16, "gap_is_direct": false, "least_direct_gap_eV": 1.23, "density_g_per_cm3": 4.24, "volume_Å3_per_atom": 10.65, "magnetic_order": "ferrimagnetic", "kind_of_order_is_decided_in_this_method": false, "net_moment_μB_per_formula_unit": 1.0, "dimensions_of_bonding": 3, "is_polar": true, "nearest_neighbours_Å": {"V–O": 1.9, "Mg–O": 1.96}, "neighbours": {"Mg1, Mg2, Mg4, Mg5, Mg6 and Mg8": "6 O at 2.04 to 2.09 Å [MgO₆ octahedron, angles 83 to 96°]", "Mg3 and Mg7": "4 O at 1.96 to 1.97 Å [MgO₄ tetrahedron]", "V1, V3, V6, V7, V8, V9, V11, V14, V15 and V16": "6 O at 1.95 to 2.10 Å [VO₆ octahedron, angles 85 to 95°]", "V2, V4, V5, V10, V12 and V13": "4 O at 1.90 to 1.95 Å [VO₄ tetrahedron]", "O1, O3, O5, O7, O11, O12, O14, O17, O19, O20, O24, O25, O26 and O30": "3 V at 1.90 to 2.09 Å and 1 Mg at 2.07 to 2.09 Å", "O2, O4, O13, O15, O18, O22, O28 and O31": "2 V at 1.90 to 2.00 Å and 2 Mg at 2.05 to 2.08 Å", "O6 and O23": "4 V at 1.92 to 2.10 Å", "O8, O9, O16, O21, O27 and O32": "2 Mg at 1.96 to 2.07 Å and 2 V at 1.95 to 2.03 Å", "O10 and O29": "1 Mg at 1.97 Å and 3 V at 1.99 to 2.06 Å"}, "shortest_distances_of_other_pairs_Å": {"V–V": 2.91, "Mg–V": 2.93, "Mg–Mg": 2.97}, "lowest_mixture_of_other_formulas": [{"formula": "V2O3", "space_group": "C2/c", "share_of_atoms": 0.714, "formation_energy_eV_per_atom": -2.517, "structure_is_from": "the Materials Project"}, {"formula": "MgO", "space_group": "Fm-3m", "share_of_atoms": 0.286, "formation_energy_eV_per_atom": -3.047, "structure_is_from": "the Materials Project"}], "energy_above_that_mixture_meV_per_atom": 20}, "measured": ["Measured on MgV2O4 (spinel, Fd-3m): density 4.246 g/cm³ (X-ray density).", "Measured on MgV2O4 (Fd-3m): volume 10.66 Å³/atom (diffraction)."], "structure": {"cell": {"a": 5.937, "b": 5.945, "c": 19.711, "alpha": 89.86, "beta": 81.68, "gamma": 60.37}, "sites": [["Mg", "1a", 0, 0, 0], ["Mg", "1a", 0.0033, 0.4964, 0.499], ["Mg", "1a", 0.0691, 0.213, 0.655], ["Mg", "1a", 0.2512, 0.1223, 0.3746], ["Mg", "1a", 0.5, 0.7487, 0.2492], ["Mg", "1a", 0.5031, 0.2476, 0.7499], ["Mg", "1a", 0.5666, 0.9632, 0.9061], ["Mg", "1a", 0.7505, 0.3744, 0.124], ["V", "1a", 0.0037, 0.5004, 0.9994], ["V", "1a", 0.0639, 0.7126, 0.1574], ["V", "1a", 0.25, 0.6284, 0.8766], ["V", "1a", 0.436, 0.0356, 0.0916], ["V", "1a", 0.4378, 0.537, 0.5945], ["V", "1a", 0.4981, 0.0023, 0.4995], ["V", "1a", 0.4984, 0.2494, 0.2492], ["V", "1a", 0.4979, 0.4997, 0.9993], ["V", "1a", 0.5048, 0.7543, 0.7499], ["V", "1a", 0.5651, 0.4639, 0.4062], ["V", "1a", 0.7519, 0.8762, 0.627], ["V", "1a", 0.9345, 0.786, 0.3422], ["V", "1a", 0.9366, 0.2881, 0.8438], ["V", "1a", 0.9978, 0.7527, 0.7495], ["V", "1a", 0.9994, 0.0017, 0.4999], ["V", "1a", 0.9996, 0.2483, 0.2495], ["O", "1a", 0.1048, 0.7048, 0.5614], ["O", "1a", 0.1074, 0.2032, 0.0592], ["O", "1a", 0.1253, 0.6804, 0.0588], ["O", "1a", 0.1277, 0.9516, 0.3085], ["O", "1a", 0.1293, 0.4234, 0.31], ["O", "1a", 0.129, 0.9277, 0.8103], ["O", "1a", 0.1329, 0.4563, 0.8107], ["O", "1a", 0.136, 0.1755, 0.5539], ["O", "1a", 0.3658, 0.791, 0.9393], ["O", "1a", 0.368, 0.3335, 0.9396], ["O", "1a", 0.3681, 0.8227, 0.4393], ["O", "1a", 0.3715, 0.0671, 0.1914], ["O", "1a", 0.3721, 0.296, 0.4404], ["O", "1a", 0.3766, 0.5686, 0.6926], ["O", "1a", 0.3916, 0.543, 0.1901], ["O", "1a", 0.4062, 0.0396, 0.6883], ["O", "1a", 0.6031, 0.4557, 0.8116], ["O", "1a", 0.6072, 0.9533, 0.3092], ["O", "1a", 0.6273, 0.4298, 0.3076], ["O", "1a", 0.629, 0.6744, 0.0589], ["O", "1a", 0.6291, 0.929, 0.8053], ["O", "1a", 0.6295, 0.2013, 0.0581], ["O", "1a", 0.6321, 0.1758, 0.5618], ["O", "1a", 0.6338, 0.706, 0.561], ["O", "1a", 0.8679, 0.0759, 0.1897], ["O", "1a", 0.8675, 0.8192, 0.4425], ["O", "1a", 0.8693, 0.0406, 0.6889], ["O", "1a", 0.87, 0.5453, 0.1909], ["O", "1a", 0.8717, 0.5808, 0.6899], ["O", "1a", 0.8747, 0.3197, 0.9417], ["O", "1a", 0.8912, 0.2933, 0.4399], ["O", "1a", 0.9066, 0.7893, 0.9385]], "relaxed_in": "r²SCAN+U (U = 1 eV on V)", "before_relaxation": {"source": "a calculated one from the Alexandria database", "space_group": "Cm", "cell": {"a": 10.459, "b": 6.077, "c": 20.067, "beta": 100.24}, "sites": [["Mg", "2a", 0, 0, 0], ["Mg", "2a", 0.0275, 0, 0.5921], ["Mg", "2a", 0.151, 0, 0.4672], ["Mg", "2a", 0.2491, 0, 0.7485], ["Mg", "2a", 0.2772, 0, 0.3428], ["Mg", "2a", 0.4023, 0, 0.2178], ["Mg", "2a", 0.5276, 0, 0.0931], ["Mg", "2a", 0.78, 0, 0.8439], ["V", "2a", 0.0539, 0, 0.185], ["V", "2a", 0.3051, 0, 0.9374], ["V", "2a", 0.4986, 0, 0.4994], ["V", "2a", 0.5547, 0, 0.6879], ["V", "2a", 0.6535, 0, 0.9706], ["V", "2a", 0.7503, 0, 0.2513], ["V", "2a", 0.804, 0, 0.4354], ["V", "2a", 0.9019, 0, 0.72], ["V", "4b", 0.0268, 0.2458, 0.8432], ["V", "4b", 0.027, 0.2496, 0.3425], ["V", "4b", 0.275, 0.2481, 0.5926], ["V", "4b", 0.2763, 0.2508, 0.0937], ["O", "2a", 0.0808, 0, 0.7835], ["O", "2a", 0.0875, 0, 0.2855], ["O", "2a", 0.2146, 0, 0.6474], ["O", "2a", 0.2203, 0, 0.1534], ["O", "2a", 0.3331, 0, 0.5331], ["O", "2a", 0.3372, 0, 0.0367], ["O", "2a", 0.4667, 0, 0.3997], ["O", "2a", 0.4745, 0, 0.9055], ["O", "2a", 0.5835, 0, 0.2831], ["O", "2a", 0.5898, 0, 0.7864], ["O", "2a", 0.718, 0, 0.1516], ["O", "2a", 0.7205, 0, 0.6534], ["O", "2a", 0.8279, 0, 0.0323], ["O", "2a", 0.8381, 0, 0.5356], ["O", "2a", 0.9674, 0, 0.8991], ["O", "2a", 0.97, 0, 0.4025], ["O", "4b", 0.0978, 0.2396, 0.5328], ["O", "4b", 0.101, 0.268, 0.0336], ["O", "4b", 0.206, 0.2378, 0.4022], ["O", "4b", 0.207, 0.2636, 0.9043], ["O", "4b", 0.349, 0.2379, 0.2836], ["O", "4b", 0.3514, 0.2682, 0.782], ["O", "4b", 0.4544, 0.2651, 0.6546], ["O", "4b", 0.456, 0.2384, 0.1524]]}}, "notes_on_the_results": {"notes": ["The crystal's relaxation began in space group Cm with 56 atoms in the primitive cell, and didn't keep that symmetry.", "Through its 4 to 6 O, each Mg shares edges with 0 to 2 Mg and 0 to 6 V, and corners with 0 to 3 Mg (Mg–O–Mg 119 to 121°) and 3 to 9 V. Through its 4 to 6 O, each V shares edges with 0 to 4 Mg and 0 to 4 V, and corners with 0 to 6 Mg and 3 to 9 V (V–O–V 121 to 125°).", "The crystal lies 52 meV per atom above another structure of this formula, one from the Materials Project in space group I4_1/a. That structure has a formation energy of −2.700 eV per atom and 10.7 Å³ per atom, and is listed with 14 atoms in its primitive cell. On its own mesh of k-points, that structure's gap is 1.4 eV in r²SCAN+U (a full calculation may find another magnetic order, and a gap that differs by about 1 eV).", "The magnetic order is undecided, since the lowest states are too close to rank with confidence.", "Occupations of the d shells' natural orbitals, out of 1 for each spin, with U = 1 eV on V: V4, majority 0.98, 0.97, 0.22, 0.21, 0.20 and minority 0.18, 0.17 × 2, 0.09 × 2; V13, majority 0.98 × 2, 0.22, 0.21 × 2 and minority 0.17 × 2, 0.16, 0.08 × 2; V10, majority 0.98, 0.97, 0.22, 0.21, 0.20 and minority 0.18, 0.17 × 2, 0.09 × 2; V5, majority 0.98 × 2, 0.22 × 2, 0.21 and minority 0.17 × 2, 0.16, 0.08 × 2. Other sites are left out.", "The electrons with a U may settle in several states, and this is the lowest that a search found in this cell. The orbitals with a U have less symmetry than the starting structure, and the atoms were free to follow.", "The band gap runs from the top of the valence bands at the zone-boundary point k = (0.5, 0, 0) in the majority spin to the bottom of the conduction bands at Γ in the other. The least direct gap within one spin lies at the zone-boundary point k = (0.5, 0.5, 0). Here k is in the reciprocal axes of the conventional cell."]}, "run_times": {"relaxation_and_ground_state": ["The learned potential PET-OMat, first guess at the structure, which DFT may not use (56 atoms): 14 s on 4 vCPUs (AMD EPYC).", "r²SCAN+U single point, 77 runs: from 27 s (56 atoms, 24 k-points, light settings) to 16 min (112 atoms, 48 k-points, spin-polarised) on 16 vCPUs (Intel Xeon), summing to 2.7 h.", "r²SCAN+U search for the lowest filling of the orbitals, 3 runs (56 atoms, 9 k-points, spin-polarised, light settings): 1.8 to 22 min each on 16 vCPUs (Intel Xeon), summing to 45 min.", "r²SCAN+U relaxation, 4 runs (spin-polarised): from 4.2 min (56 atoms, 36 k-points, 6 steps) to 22 min (56 atoms, 40 k-points, 10 steps) on 16 vCPUs (Intel Xeon), summing to 38 min.", "r²SCAN+U single point with band energies, 2 runs (56 atoms, 96 k-points, spin-polarised): 6.6 min (bands at 52 k-points) and 7.6 min (bands at 74 k-points) on 16 vCPUs (Intel Xeon).", "Together these used 69 vCPU-hours."]}}